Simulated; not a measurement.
{"formula": "CeZnN2", "space_group": "R-3m", "property": "refractive index and optical absorption", "method": {"name": "r²SCAN by independent particles, moved to HSE06's gap, without excitons, local fields, phonons or spin–orbit coupling", "program": "dft", "known_error": "In our tests on 54 crystals with direct gaps over 1.2 eV, it missed the refractive index measured below the gap by 3% on average, while Abbe numbers were about a quarter too high, and absorption near the edge was often only half the measured."}, "notes": ["r²SCAN misplaces the f levels of Ce, so the transitions from or to them are unreliable.", "The onsets share the error of HSE06's gap. In our three tests on gaps that end in an empty f level, HSE06 without spin–orbit coupling lay 0 to 1.1 eV above the measured optical gap.", "Coordinates of k are in the reciprocal axes of the conventional cell.", "The remaining notes are on the crystal's structure and ground state.", "The gap in r²SCAN is typically 20 to 30% too narrow, by our tests."], "caution": "Some of these results are doubtful; see the notes after them.", "structure": {"cell": {"a": 3.698, "c": 17.193}, "sites": [["Ce", "3a", 0, 0, 0], ["Zn", "3b", 0, 0, 0.5], ["N", "6c", 0, 0, 0.395]], "relaxed_in": "r²SCAN", "starting_structure": "a calculated one from the Alexandria database"}, "values": {"refractive_index_at_long_wavelengths": 2.59, "electronic_permittivity": 6.73, "refractive_index_at_589_nm": 2.83, "refractive_index_at_589_nm_by_polarisation": {"across c": 2.82, "along c": 2.85}, "birefringence_at_long_wavelengths": 0.024, "birefringence_at_589_nm": 0.032, "abbe_number": null, "onset_of_direct_absorption_at_1_per_μm_eV": 2.89, "onset_above_band_gap_eV": 0.39, "onset_of_direct_absorption_at_10_per_μm_eV": 3.02, "direct_absorption_at_589_nm_per_μm": 0, "efficiency_of_an_ideal_solar_cell_0.5_μm_thick_by_direct_absorption_percent": 5.1}, "ground_state": {"method": "r²SCAN", "program": "dft", "energy_above_hull_meV_per_atom": 62, "magnetic_order": "none"}, "notes_on_the_results": {"notes": ["Every transition is moved up by 1.08 eV, which makes the least direct gap 2.79 eV, as in HSE06. The band gap in HSE06 is 2.50 eV, and without phonons nothing is absorbed between the two.", "The transition across r²SCAN's least direct gap, at a point near k = (0.4, 0, 1.05), is forbidden or nearly so: its Kane energy 2|p|²/m is under 0.01 eV. No transition at that point up to 3.0 eV higher has a mean Kane energy of 1 eV.", "The polarisations' onsets lie close together: their spread, from where one reaches 1 per μm to where all do, is 0.08 eV.", "Up to 10 eV, the mean ε₂, smoothed by 0.1 eV, has peaks of 8.6 at 3.9 eV, 9.0 at 5.4 eV and 5.0 at 9.1 eV.", "The mean index rises by 0.2457 from 656 to 486 nm, for an Abbe number of 7.4, which doesn't count, since with phonons the crystal would absorb some of that light across its indirect gap.", "Sunlight (AM1.5G) offers 6.2 mA/cm² above the band gap of 2.50 eV, of which a film 500 nm thick on a mirror, with no reflection at its front, absorbs 2.5 by direct transitions. With only the radiative loss of a perfect absorber with that gap, a film's efficiency would be 5.1%.", "Spin–orbit coupling, which is left out, narrows the band gap by 0.08 eV, and may move the onsets by as much.", "The remaining notes are on the crystal's structure and ground state.", "The crystal lies 62 meV per atom above another structure of this formula, one from our own calculations in space group P2_1/c."]}, "run_times": {"this_property": ["HSE06 single point with band energies (4 atoms, 196 k-points, bands at 5 k-points): 97 s on 16 vCPUs (Intel Xeon).", "r²SCAN single point with independent-particle optics (4 atoms, 256 k-points, 44 bands, k·p interpolation between the k-points): 26 s on 4 vCPUs (Intel Xeon).", "r²SCAN single point with independent-particle optics (4 atoms, 256 k-points, 1 k-point for the optics, 19 empty bands): 11 s on 4 vCPUs (Intel Xeon).", "Together these used 28 vCPU-minutes."]}}